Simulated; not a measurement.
{"formula": "CrCl3", "space_group": "C2/m", "property": "orbital make-up of the electronic states", "method": {"name": "r²SCAN+U+rVV10 (U = 1 eV on Cr), with Löwdin's projections of the states", "program": "our DFT code", "known_error": "In our tests on eleven compounds of Cr to Ni, VASP's U, which acts on other orbitals than our DFT code's, gave the d states 1 to 9 points more of the valence edge, in one made the lowest empty state another band's, and moved the d states' centre up by up to 0.4 eV and the anion's p down by up to 0.6 in the five where those were compared, while another choice of orbitals often changes a share by 10 to 60% of itself."}, "notes": ["Our DFT code projects the states on free atoms' orbitals, made orthogonal by Löwdin's method, and our own script averages over energy, so counts and shares are approximate.", "A shell's centre is the mean energy of the middle 80% of its filled states, over all its element's atoms, and its marks are the means around their 10% and 90% points. Its count includes its share of the bonds, so a formally empty shell has one too.", "Energies are from the valence-band top, and states are counted down to −17 eV. A shell may have gaps between its marks, so its centre is a mean and needn't be a level. Weight in a distant band can pull a mark far out, and the centre too.", "The U lowers the filled states of the shell that it acts on and raises the empty ones, so these figures depend on its size.", "The shares of the highest filled and the lowest empty state are means over any states that are degenerate with them. Those within 0.3 eV can differ, since a flatter band nearby can outweigh that state.", "The rest of the states lies in shells that aren't named, such as most elements' outer s, or in no orbital, as between the atoms. Most metals' empty p shells aren't projected on, so their neighbours' counts and shares take in part of that weight.", "The remaining notes are on the crystal's structure and ground state.", "In our tests on five chlorides and bromides, the gap in r²SCAN with a U was up to 1.5 eV too narrow.", "r²SCAN+U+rVV10 can choose the wrong magnetic order, or give one to a crystal that really has none."], "caution": "The crystal's structure or ground state is in some doubt; see the notes after the results.", "values": {"filled_shells": {"Cr 3d": {"electrons_per_atom": 4.5, "centre_eV": -2.23, "lower_mark_eV": -5.2, "upper_mark_eV": -0.4}, "Cl 3p": {"electrons_per_atom": 5.4, "centre_eV": -2.28, "lower_mark_eV": -4.0, "upper_mark_eV": -0.6}}, "shares_within_0.3_eV_of_the_valence_band_top_percent": {"Cl 3p": 66, "Cr 3d": 32, "the rest": 1}, "shares_within_0.3_eV_of_the_conduction_band_bottom_percent": {"Cr 3d": 61, "Cl 3p": 33, "the rest": 6}, "shares_of_the_highest_filled_state_percent": {"Cl 3p": 63, "Cr 3d": 35, "the rest": 2}, "shares_of_the_lowest_empty_state_percent": {"Cr 3d": 66, "Cl 3p": 25, "the rest": 9}, "other_spins_edge_below_the_valence_band_top_eV": 0.47, "other_spins_edge_above_the_conduction_band_bottom_eV": 0.88, "top_and_bottom_have_opposite_spins": false}, "structure": {"cell": {"a": 5.976, "b": 10.345, "c": 6.086, "beta": 108.55}, "sites": [["Cr", "4g", 0, 0.1666, 0], ["Cl", "4i", 0.2211, 0, 0.2331], ["Cl", "8j", 0.251, 0.3236, 0.2307]], "relaxed_in": "r²SCAN+U+rVV10 (U = 1 eV on Cr)", "starting_structure": "a calculated one from the Materials Project"}, "ground_state": {"method": "r²SCAN+U+rVV10", "program": "our DFT code", "energy_above_hull_meV_per_atom": 0, "magnetic_order": "ferromagnetic", "kind_of_order_is_decided_in_this_method": false}, "notes_on_the_results": {"notes": ["The remaining notes are on the crystal's structure and ground state.", "The magnetic order is undecided, since the lowest states are too close to rank with confidence.", "The gap depends on the order: in r²SCAN+U+rVV10 and on the same k-points, another state, with opposed spins and no net moment, has a gap that is 0.20 eV wider."]}, "run_times": {"this_property": ["Our DFT code, r²SCAN+U+rVV10 single point with density of states (8 atoms, 5×5×5 k-mesh, 1,210-point k-mesh for the density of states, spin-polarised): 34 s on 16 vCPUs (AMD EPYC)."]}}